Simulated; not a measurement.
{"formula": "BaIrO3", "space_group": "P6_3mc", "property": "orbital make-up of the electronic states", "method": {"name": "r²SCAN, with Löwdin's projections of the states", "program": "our DFT code", "known_error": "In our tests on 61 crystals, our DFT code and VASP agreed within 0.05 eV on a centre and 1 point on a share nine times in ten, but another choice of orbitals often changes a share by 10 to 60% of itself, and typically moves a centre by 0.1 eV, or by 0.3 for an early metal's d and 0.7 for a metal's p."}, "notes": ["Our DFT code projects the states on free atoms' orbitals, made orthogonal by Löwdin's method, and our own script averages over energy, so counts and shares are approximate.", "A shell's centre is the mean energy of the middle 80% of its filled states, over all its element's atoms, and its marks are the means around their 10% and 90% points. Its count includes its share of the bonds, so a formally empty shell has one too.", "What a shell has below the lowest energy that is counted, as in the 2s bands of N, O and F, is left out, so its count can be short.", "Energies are from the Fermi level, and states are counted down to −12 eV, or −17 for Ba 5p. A shell may have gaps between its marks, so its centre is a mean and needn't be a level. Weight in a distant band can pull a mark far out, and the centre too.", "Densities of states are of both spins, and are converged to about 5%, except beside narrow peaks and in dips. Those at the Fermi level are averaged over about 0.1 eV, so beside a steep edge they take in its tail.", "The rest of the states lies in shells that aren't named, such as most elements' outer s, or in no orbital, as between the atoms. Most metals' empty p shells aren't projected on, so their neighbours' counts and shares take in part of that weight.", "The empty d shell of Ba is projected on for the shares, and not for the counts.", "The d shell of Ba is wide enough to take in part of the neighbours' states, so its weight at the Fermi level can be too high.", "These states are calculated without spin–orbit coupling, which would split Ba 5p and Ir 5d."], "caution": "The crystal's structure or ground state is in some doubt; see the notes after the results.", "structure": {"cell": {"a": 5.777, "c": 5.099}, "sites": [["Ba", "2b", "1/3", "2/3", 0], ["Ir", "2a", 0, 0, 0.1905], ["O", "6c", 0.1573, 0.8427, 0.4395]], "relaxed_in": "r²SCAN", "starting_structure": "a calculated one from the Alexandria database"}, "values": {"filled_shells": {"Ba 5p": {"electrons_per_atom": 5.9, "centre_eV": -12.41, "lower_mark_eV": -12.6, "upper_mark_eV": -11.5}, "Ir 5d": {"electrons_per_atom": 6.7, "centre_eV": -3.99, "lower_mark_eV": -7.2, "upper_mark_eV": -0.4}, "O 2p": {"electrons_per_atom": 4.9, "centre_eV": -4.14, "lower_mark_eV": -6.6, "upper_mark_eV": -1.5}}, "states_at_the_fermi_level_per_eV_per_atom": 0.49, "mean_states_per_eV_per_atom_in_ranges_from_the_fermi_level": {"−1.5 to 0 eV": 0.47, "−0.3 to 0 eV": 0.68, "0 to 0.3 eV": 0.3, "0 to 1.5 eV": 0.13}, "shares_at_the_fermi_level_percent": {"Ir 5d": 50, "O 2p": 46, "Ba 5d": 2, "the rest": 2}, "states_at_the_fermi_level_per_eV_per_atom_of_its_element": {"Ba 5d": 0.054, "Ir 5d": 1.22, "O 2p": 0.37}}, "ground_state": {"method": "r²SCAN", "program": "our DFT code", "energy_above_hull_meV_per_atom": 10, "magnetic_order": "none"}, "notes_on_the_results": {"notes": ["Within 1.5 eV of the Fermi level the density of states, per eV and atom and averaged over about 0.1 eV, is highest (0.78) at −0.20 eV. It stays above half of that from −0.62 to +0.13 eV. Within 1.5 eV of the Fermi level it is lowest (0.004) at the upper end of that range.", "The remaining notes are on the crystal's structure and ground state.", "The crystal lies 10 meV per atom above another structure of this formula, one from our own calculations in space group Pnma."]}, "run_times": {"this_property": ["Our DFT code, r²SCAN single point with density of states, 2 runs (10 atoms, 7×7×7 k-mesh, 13×13×13 k-mesh for the density of states): 18 s each on 16 vCPUs (AMD EPYC).", "Of these, the runs added for the analysis of the shells (methods run: r²SCAN) used 4.8 vCPU-minutes.", "Of these, the runs added for the analysis of the Fermi level (methods run: r²SCAN) used 4.8 vCPU-minutes.", "A calculation may also rest on runs that weren't added for it."]}}